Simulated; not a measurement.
{"series": "Loss of tBu from Sn(tBu)Z3 as a radical, in the gas", "what_changes": "the ligand Z, which stays", "about": "These values are gathered from the members' own records, and the series may have further members that aren't given here. A pair of members is compared in the methods that have both. The methods disagree on it if two put it in opposite orders, each by more than any stated margin, and it's otherwise too close to tell if one is within that margin. Signs are counted likewise. A percentage is null where the mean size is within the margin. Agreement between methods doesn't show that they're right.", "quantities": [{"quantity": "the reaction's enthalpy at 298 K, in kJ/mol", "methods_and_checks": ["Single points, in Gaussian bases, on PBE0-D3(BJ) structures, with shared vibrational and spin–orbit terms. CCSD(T) is in a triple-zeta basis, with MP2's correction to quadruple zeta. A member may never have been made. The check that follows covers only the members that are marked as within it. On 36 measured main-group bond enthalpies (nearly all to H, halogens or alkyls, and none of them to Ga or In), ωB97M-V is off by a mean of 10 kJ/mol (3.1%), and passes the marks that were set beforehand."], "members": [{"member": "SnH3(tBu) (Z = H)", "note": "It's within the check.", "ωB97M-V": 244.4, "PBE0-D3(BJ)": 230.0, "r²SCAN-D4": 213.0, "ωB97M(2)": 254.4, "CCSD(T)": 254.3}, {"member": "SnMe3(tBu) (Z = Me)", "note": "It's within the check.", "ωB97M-V": 252.5, "PBE0-D3(BJ)": 235.5, "r²SCAN-D4": 217.3, "ωB97M(2)": 261.6, "CCSD(T)": 262.7}, {"member": "Sn(tBu)4 (Z = tBu, tert-butyl)", "note": "It's within the check.", "ωB97M-V": 245.3, "PBE0-D3(BJ)": 223.5, "r²SCAN-D4": 201.1, "ωB97M(2)": 250.1}, {"member": "Sn(tBu)Cl3 (Z = Cl)", "note": "It's within the check.", "ωB97M-V": 256.9, "PBE0-D3(BJ)": 240.8, "r²SCAN-D4": 223.1, "ωB97M(2)": 269.4, "CCSD(T)": 270.0}, {"member": "Sn(tBu)(NMe2)3 (Z = NMe2, dimethylamido)", "note": "It's within the check.", "ωB97M-V": 224.5, "PBE0-D3(BJ)": 195.2, "r²SCAN-D4": 159.8, "ωB97M(2)": 229.3, "CCSD(T)": 229.5}], "agreement": {"margin": 4.0, "all methods": {"on_each_member's_sign": {"agree": 5, "disagree": 0}, "on_each_pair's_order": {"agree": 9, "disagree": 0, "too_close_to_tell": 1}}, "PBE0-D3(BJ) against ωB97M-V": {"on_each_member's_sign": {"agree": 5, "disagree": 0}, "on_each_pair's_order": {"agree": 9, "disagree": 0, "too_close_to_tell": 1}, "mean_difference": -19.7, "mean_absolute_difference_as_percent_of_the_mean_size": 8.1, "mean_absolute_difference_in_changes_between_members_as_percent_of_their_mean_size": 48.7}, "r²SCAN-D4 against ωB97M-V": {"on_each_member's_sign": {"agree": 5, "disagree": 0}, "on_each_pair's_order": {"agree": 9, "disagree": 0, "too_close_to_tell": 1}, "mean_difference": -41.9, "mean_absolute_difference_as_percent_of_the_mean_size": 17.1, "mean_absolute_difference_in_changes_between_members_as_percent_of_their_mean_size": 105.6}, "ωB97M(2) against ωB97M-V": {"on_each_member's_sign": {"agree": 5, "disagree": 0}, "on_each_pair's_order": {"agree": 9, "disagree": 0, "too_close_to_tell": 1}, "mean_difference": 8.24, "mean_absolute_difference_as_percent_of_the_mean_size": 3.4, "mean_absolute_difference_in_changes_between_members_as_percent_of_their_mean_size": 28.3}, "CCSD(T) against ωB97M-V": {"on_each_member's_sign": {"agree": 4, "disagree": 0}, "on_each_pair's_order": {"agree": 6, "disagree": 0}, "mean_difference": 9.55, "mean_absolute_difference_as_percent_of_the_mean_size": 3.9, "mean_absolute_difference_in_changes_between_members_as_percent_of_their_mean_size": 23.4}}}, {"quantity": "the length of the bond that breaks, in Å", "methods_and_checks": ["Relaxed in PBE0-D3(BJ), in the DFT code. On 33 measured gas-phase bond lengths, PBE0-D3(BJ) is off by a mean of 0.009 Å (0.5%), and passes the marks that were set beforehand."], "members": [{"member": "SnH3(tBu) (Z = H)", "PBE0-D3(BJ)": 2.176}, {"member": "SnMe3(tBu) (Z = Me)", "PBE0-D3(BJ)": 2.182}, {"member": "Sn(tBu)4 (Z = tBu, tert-butyl)", "PBE0-D3(BJ)": 2.216}, {"member": "Sn(tBu)Cl3 (Z = Cl)", "PBE0-D3(BJ)": 2.167}, {"member": "Sn(tBu)(NMe2)3 (Z = NMe2, dimethylamido)", "PBE0-D3(BJ)": 2.178}]}]}